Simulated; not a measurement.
{"formula": "Sr2PdCu3As4", "space_group": "P-4m2", "property": "relaxed structure and formation energy", "method": {"name": "r²SCAN", "program": "dft", "known_error": "On compounds other than oxides and halides in our tests, it missed measured formation enthalpies by 0.06 eV per atom and volumes by 1.6% on average. Its competing phases and elements may have used any of our builds. Put on one zero, their energies agreed within 0.13 meV per atom in nine of ten, but about one magnetic run in fifty ended in another state."}, "notes": ["A learned potential took the relaxation's first steps, and DFT finished it. No distortion of lower symmetry was looked for, except any that an order of spins or orbitals brings, so the crystal may be unstable against one.", "The hull is built from a list of measured and predicted phases of these elements, in the same method. Most of those were relaxed by a learned potential and then loosely by DFT, which in a few left the potential's cell as it was.", "In our tests the cohesive energies of 22 transition metals missed by 0.4 eV per atom on average, and a compound carries its elements' errors in proportion.", "The states at the Fermi level are averaged over about 0.1 eV.", "A label such as Cu1 counts that element's sites, in the structure's order.", "The formation energy is relative to fcc Sr (ferromagnetic in r²SCAN, unlike the real metal; the moments lower that metal by about 8 meV per Sr atom), fcc Pd (ferromagnetic in r²SCAN, unlike the real metal; the moments lower that metal by about 10 meV per Pd atom), fcc Cu and black As (not its usual form).", "Our list of phases has no other structure of this formula, so none was compared."], "structure": {"cell": {"a": 4.361, "c": 9.958}, "sites": [["Sr", "2g", 0, 0.5, 0.25], ["Pd", "1a", 0, 0, 0], ["Cu", "1b", 0.5, 0.5, 0], ["Cu", "2g", 0, 0.5, 0.621], ["As", "1c", 0.5, 0.5, 0.5], ["As", "1d", 0, 0, 0.5], ["As", "2g", 0, 0.5, 0.8666]], "relaxed_in": "r²SCAN", "before_relaxation": {"source": "a calculated one from the Alexandria database", "space_group": "P-4m2", "cell": {"a": 4.389, "c": 10.094}, "sites": [["Sr", "2g", 0, 0.5, 0.2505], ["Pd", "1a", 0, 0, 0], ["Cu", "1b", 0.5, 0.5, 0], ["Cu", "2g", 0, 0.5, 0.6238], ["As", "1c", 0.5, 0.5, 0.5], ["As", "1d", 0, 0, 0.5], ["As", "2g", 0, 0.5, 0.8668]]}}, "values": {"formation_energy_eV_per_atom": -0.645, "energy_above_hull_meV_per_atom": 26, "cohesive_energy_eV_per_atom": 3.73, "band_gap_eV": 0.0, "states_at_fermi_level_per_eV_per_atom": 0.41, "unenhanced_sommerfeld_coefficient_mJ_per_K2_per_mol_of_atoms": 0.96, "density_g_per_cm3": 6.77, "volume_Å3_per_atom": 18.93, "magnetic_order": "none", "dimensions_of_bonding": 3, "is_polar": false, "nearest_neighbours_Å": {"Cu–As": 2.45, "Pd–As": 2.55, "Sr–As": 3.29}, "neighbours": {"Sr": "8 As (4 at 3.29 and 4 at 3.31 Å), 2 Pd at 3.31 Å and 6 Cu (2 at 3.31 and 4 at 3.34 Å) [1 more As at 3.82 Å]", "Pd": "4 As at 2.55 Å, 4 Cu at 3.08 Å and 4 Sr at 3.31 Å [PdAs₄ tetrahedron, angles 106 to 117°]", "Cu1": "4 As at 2.55 Å, 4 Pd at 3.08 Å and 4 Sr at 3.31 Å [CuAs₄ tetrahedron, angles 106 to 117°]", "Cu2": "5 As (1 at 2.45 and 4 at 2.49 Å) [distorted CuAs₅ square pyramid]", "As1 and As2": "4 Cu at 2.49 Å and 4 Sr at 3.31 Å", "As3": "3 Cu (1 at 2.45 and 2 at 2.55 Å), 2 Pd at 2.55 Å and 4 Sr at 3.29 Å"}, "shortest_distances_of_other_pairs_Å": {"Cu–Cu": 3.91}, "lowest_mixture_of_other_formulas": [{"formula": "SrCu2As2", "space_group": "P4/nmm", "share_of_atoms": 0.375, "formation_energy_eV_per_atom": -0.609, "structure_is_by_analogy": true}, {"formula": "SrCuAs", "space_group": "P6_3/mmc", "share_of_atoms": 0.3, "formation_energy_eV_per_atom": -0.944, "structure_is_from": "the Materials Project"}, {"formula": "SrPd4As6", "space_group": "C2/c", "share_of_atoms": 0.275, "formation_energy_eV_per_atom": -0.581, "structure_is_by_analogy": true}, {"formula": "Cu", "share_of_atoms": 0.05}], "energy_above_that_mixture_meV_per_atom": 26}, "notes_on_the_results": {"notes": ["Through its 8 As, Sr shares faces with 4 Sr and 5 Cu, edges with 4 Sr, 2 Pd and 2 Cu, and corners with 4 Sr, 4 Pd and 8 Cu. Through its 4 As, Pd shares edges with 4 Sr and 4 Cu, and corners with 8 Sr, 4 Pd (Pd–As–Pd 117°) and 4 Cu. Through its 4 As, Cu1 shares edges with 4 Sr and 4 Pd, and corners with 8 Sr and 8 Cu (Cu–As–Cu 117 to 121°). Through its 5 As, Cu2 shares faces with 5 Sr, edges with 4 Cu, and corners with 4 Sr, 2 Pd and 6 Cu (Cu–As–Cu 121 to 122°).", "No lower state came from starting with parallel or opposed spins."]}, "run_times": {"relaxation_and_ground_state": ["The learned potential PET-MAD, first guess at the structure, which DFT may not use (10 atoms): 13 s on 4 vCPUs (AMD EPYC).", "r²SCAN single point, 9 runs (10 atoms): from 10 s (200 k-points, light settings) to 28 s (486 k-points) on 4 vCPUs (AMD EPYC), summing to 2.5 min.", "r²SCAN single point, 3 runs (20 atoms, spin-polarised, light settings): from 17 s (98 k-points) to 31 s (128 k-points) on 16 vCPUs (AMD EPYC), summing to 66 s.", "r²SCAN relaxation (10 atoms, 196 k-points, 5 steps): 28 s on 4 vCPUs (AMD EPYC).", "r²SCAN single point with band energies (10 atoms, 256 k-points, bands at 126 k-points): 20 s on 16 vCPUs (AMD EPYC).", "Together these used 36 vCPU-minutes."]}}